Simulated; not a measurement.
{"formula": "Cs4PbU3S12", "space_group": "Im-3m", "property": "effective masses", "method": {"name": "r²SCAN+rVV10 without spin–orbit coupling or phonons, as the bare bands' conductivity masses, averaged over each edge's carriers at 300 K", "program": "The DFT code and BoltzTraP2 26.3.1"}, "notes": ["The distance to the next band is the least at one k-point, among the states within 0.1 eV of the edge.", "The calculated cell is nearly 4 copies of a smaller one. That folds the bands, so the next band can be the same one, brought from another wavevector.", "In reality an actinide's 5f bands are much changed by spin–orbit coupling and by correlation, which are left out, so the figures for any edge that is made of them are only a rough guide.", "The remaining notes are on the crystal's structure and ground state.", "The ground state's two gaps alone don't show whether spin–orbit coupling has inverted the bands.", "Without spin–orbit coupling, the gap in r²SCAN+rVV10 of a compound of Pb, Bi or Po can be far wider than the real one, as it is in PbTe and Bi₂Te₃.", "With spin–orbit coupling a gap in r²SCAN+rVV10 is usually too narrow, unless the bands are inverted, so it needn't be nearer the real one than the gap without."], "caution": "Some of these results are doubtful; see the notes after them.", "values": {"electron_mass_mₑ": 5.3, "electron_density_of_states_mass_mₑ": 8.1, "effective_density_of_conduction_states_at_300_K_per_cm3": 5.8e+20, "distance_to_the_next_conduction_band_eV": 0.0, "hole_mass_mₑ": 0.67, "hole_density_of_states_mass_mₑ": 3.3, "effective_density_of_valence_states_at_300_K_per_cm3": 1.5e+20, "distance_to_the_next_valence_band_eV": 0.0}, "structure": {"cell": {"a": 10.493}, "sites": [["Cs", "8c", 0.25, 0.25, 0.25], ["Pb", "2a", 0, 0, 0], ["U", "6b", 0, 0.5, 0.5], ["S", "12d", 0.25, 0, 0.5], ["S", "12e", 0.2687, 0, 0]], "relaxed_in": "r²SCAN+rVV10", "starting_structure": "a calculated one from the Alexandria database"}, "ground_state": {"method": "r²SCAN+rVV10", "program": "dft", "energy_above_hull_meV_per_atom": 28, "magnetic_order": "none"}, "notes_on_the_results": {"notes": ["Three bands meet at the conduction bottom, to within 5 meV.", "Three bands meet at the valence top, to within 5 meV.", "Spin–orbit coupling may invert these bands, which would make these masses false."], "on_the_method": {"known_error": "We have no test on bands as narrow as its electrons', whose masses depend strongly on the functional, and whose real carriers often hop as small polarons."}}, "run_times": {"this_property": ["r²SCAN+rVV10 single point with band energies, 6 runs (20 atoms, 4×4×4 k-mesh): from 11 s (bands at 65 k-points) to 58 s (bands at 320 k-points) on 16 vCPUs, summing to 2.8 min.", "r²SCAN+rVV10 single point with band energies (20 atoms, 4×4×4 k-mesh, bands at 1 k-point): 38 s on 4 vCPUs (Intel Xeon).", "BoltzTraP2, band interpolation and Boltzmann transport (20 atoms, 14 bands, 389 irreducible k-points): 18 s on 4 vCPUs (Intel Xeon).", "Together these used 48 vCPU-minutes."]}}